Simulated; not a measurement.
{"formula": "Cu2NiS3", "space_group": "Cc", "property": "band gap", "method": {"name": "HSE06, without phonons or spin–orbit coupling", "program": "dft", "known_error": "In our tests HSE06 left no gap in two magnets that are measured to have one of about 1 eV or more."}, "notes": ["The calculation keeps the crystal's symmetry, so it could miss a gap that needs orbitals or charges to order, or atoms to pair.", "The remaining notes are on the crystal's structure and ground state.", "Without a U, r²SCAN can turn an insulating sulfide or selenide with moments into a metal, as r²SCAN did GaV₄S₈ in our tests, though most such metals had no gap in HSE06 either.", "r²SCAN can give a metal moments that are too large, or that the real one lacks, and can choose the wrong order."], "caution": "Some of these results are doubtful; see the notes after them.", "structure": {"cell": {"a": 6.277, "b": 10.928, "c": 6.276, "beta": 109.17}, "sites": [["Cu", "4a", 0, 0.0838, 0], ["Cu", "4a", 0.0014, 0.2503, 0.501], ["Ni", "4a", -0.0001, 0.4163, 0.004], ["S", "4a", 0.1203, 0.4219, 0.3719], ["S", "4a", 0.1226, 0.2548, 0.88], ["S", "4a", 0.1331, 0.0838, 0.3788]], "relaxed_in": "r²SCAN", "starting_structure": "a calculated one from the Alexandria database"}, "values": {"band_gap_eV": 0.0}, "ground_state": {"method": "r²SCAN", "program": "dft", "energy_above_hull_meV_per_atom": 22, "band_gap_eV": 0.0, "magnetic_order": "antiferromagnetic"}, "notes_on_the_results": {"notes": ["HSE06's state is the lower of two that were found with the d or f orbitals filled differently, by 2 meV per atom.", "The remaining notes are on the crystal's structure and ground state.", "In its magnetic order, a distortion shifts atoms by up to 0.01 Å, which is averaged out in the structure that is given."]}, "run_times": {"this_property": ["HSE06 single point with band energies, 2 runs (24 atoms, 50 k-points, bands at 15 k-points, spin-polarised): 2.1 to 2.5 h each on 32 vCPUs (AMD EPYC).", "PBEsol+U single point, 5 runs (24 atoms, 9 k-points, spin-polarised): 21 to 29 s each on 4 vCPUs (AMD EPYC), summing to 2.1 min.", "PBEsol+U search for the lowest filling of the orbitals (24 atoms, 9 k-points, spin-polarised, light settings): 1.8 min on 4 vCPUs (AMD EPYC).", "Together these used 148 vCPU-hours."]}}